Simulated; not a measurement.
{"step": "CHCHC* → CHC* + CH*", "covered_by": "I*, 4 in the cell, or 4.0 a nm²", "face": "Rh(111)", "about": "Part of a network of reactions for the thermal atomic layer deposition of Rh on itself. The slab was cut from the crystal at rev-vdW-DF2's lattice (a = 3.811 Å), and is 6.6 Å thick, with its lowest 50% of atoms held. In rev-vdW-DF2's tests of this slab with Cl, CO and an adatom, a finer k-mesh than the energies' moved an energy of adsorption by up to 0.01 eV (0.6%), a wider cell (where the site was the same) by 0.04 eV (2.1%), and more held layers by 0.06 eV (3.0%), where the percentages are of those energies' mean size. The clean slab has no moment in rev-vdW-DF2, but r²SCAN+rVV10 has a magnetic state that is 3 meV an atom lower, which isn't used.", "method": "Plane-wave PAW DFT in our DFT code. rev-vdW-DF2 made the structures and vibrations, from starts that learned potentials proposed, and r²SCAN+rVV10, optB88-vdW and RPBE are single points on those structures. optB88-vdW is close kin to rev-vdW-DF2, so their agreement shows little. RPBE has no dispersion, so it binds large fragments too weakly, to the slab and to each other. A star marks what is adsorbed. Energies are electronic, with no zero-point energy unless they say so. PET-MAD ran with D3 dispersion. The slab is Rh64, with its lowest 32 atoms held, in a cell of 1.01 nm² by 22.5 Å, with a dipole correction. Its k-mesh is 2×2 shifted for structures and 3×3 shifted for energies, which are extrapolated from a Gaussian smearing of 0.2 eV. Each energy had a search for lower electronic states. rev-vdW-DF2's also tested for a magnet, and the other methods have spin only where it found one. In a bond or a structure the slab's atoms are marked (s) and the layer's (l), and z is from the slab's highest atom under the layer alone. Atoms count as bonded within 1.22 times the sum of their covalent radii plus 0.1 Å, and hollows of different stacking aren't told apart. Wavenumbers are with the slab held still, so by the reduced mass the stretch of a bond to one of its atoms is too low, by up to about half where that atom is much the lighter. The layer is held still too, so the stretch of a heavy atom's bond to one of its light atoms can be several times too low. The layer's copies are spectators, and whatever the equation names is added to them. Every structure has that same count, which stay whole on the slab but are arranged anew, and its energy is taken against the layer alone, as its own search arranged it, which needn't be the lowest way. What is added can squeeze the spectators into the rest of a small cell, which can cost more than on a wide face at this coverage. Only a metal atom that is added, bare or in a complex, may bond to spectators, and not if one of its ligands is their like. Any other bond to one counts as another species, and so as another step. Whether such a layer would form, or last at a process's temperature, isn't tested here. Each reactant and product is at its lowest found, in a cell of its own with the whole layer.", "the_layer_alone_in_rev-vdW-DF2": {"copies_by_their_bonds": {"I to 3 Rh": 4}}, "search": "The learned potential PET-MAD began 18 scans and 40 guesses with the bonds half made, tried tops in 112 further arrangements of the spectators, and refined the lowest. DFT tried 2 of its lowest paths, and a lower one may exist. Moves between sites, of the spectators too, are taken to be faster than the step.", "known_errors": ["Against 15 barriers of small molecules on Ru, Rh, Ir and NiAl, derived from measurements (three are those of functionals that match molecular beams, one of them RPBE), the mean absolute error was 0.41 eV (46% of the mean size) in rev-vdW-DF2, 0.50 (55%) in r²SCAN+rVV10, 0.35 (39%) in optB88-vdW and 0.16 (18%) in RPBE. On average rev-vdW-DF2 put the 7 from the gas 0.56 eV (77%) too low, the 5 splittings on the surface 0.29 eV (31%) too low and the 3 recombinations 0.28 eV (22%) too high. In rev-vdW-DF2, 29 differences between them of over 0.2 eV (0.87 on average) were 58% off, and 86% had the right sign. So rev-vdW-DF2 missed our pass mark (0.2 eV and 25%, with differences under 50% off and 85% right in sign). RPBE met it. Trends between faces are barely tested. No measured case had a halogen, a precursor or a large ligand, or was on Mo or a silicide.", "That check is of clean faces. Among spectators only two values were checked, water's binding among O on Ru and CO's barrier to burning among O on Rh (with 0.44 of a layer, against the measured 0.5), and the mean absolute error was 0.18 eV (20% of the mean size) in rev-vdW-DF2, 0.33 (37%) in r²SCAN+rVV10, 0.18 (21%) in optB88-vdW and 0.27 (30%) in RPBE. These are too few for a pass.", "A lower arrangement may exist. A fragment that is no step's reactant has seldom had such a start.", "Of 161 random states and tops on covered faces, a search twice as long from another seed found one lower by over 0.1 eV for 29 (18%), by 1.12 eV at most, and only a higher one for 25. It found one for 1 of the 2 that had none.", "In 14 random cases with no spin in the narrower cells, VASP's r²SCAN+rVV10 gave the saddles' heights over their two ends within 0.008 eV of this program's on average (1.0% of their mean size), and 0.04 eV at worst."], "outcome": "The top is a saddle that was converged on DFT's forces, with a negative curvature along its mode. DFT relaxations from its two sides gave the structures before and after it. Those could stop at 0.05 eV/Å, so either may be a shelf and no true minimum.", "top_above_the_reactants_eV": {"covered": {"rev-vdW-DF2": 1.22, "r²SCAN+rVV10": 1.28, "optB88-vdW": 1.25, "RPBE": 1.24, "range": "0.06 eV, 5% of their mean size (0.06 eV without RPBE)"}, "clean": {"rev-vdW-DF2": 1.14, "r²SCAN+rVV10": 1.19, "optB88-vdW": 1.17, "RPBE": 1.18}}, "top_above_the_products_eV": {"covered": {"rev-vdW-DF2": 0.91, "r²SCAN+rVV10": 0.99, "optB88-vdW": 0.91, "RPBE": 0.94, "range": "0.08 eV, 9% of their mean size (0.08 eV without RPBE)"}, "clean": {"rev-vdW-DF2": 1.21, "r²SCAN+rVV10": 1.35, "optB88-vdW": 1.17, "RPBE": 1.19}}, "reaction_energy_eV": {"covered": {"rev-vdW-DF2": 0.31, "r²SCAN+rVV10": 0.28, "optB88-vdW": 0.34, "RPBE": 0.3, "range": "0.06 eV, 20% of their mean size (0.06 eV without RPBE)", "signs": "agree"}, "clean": {"rev-vdW-DF2": -0.07, "r²SCAN+rVV10": -0.16, "optB88-vdW": 0.0, "RPBE": -0.01}}, "rise_of_the_top_from_the_clean_face_eV": {"rev-vdW-DF2": 0.67, "r²SCAN+rVV10": 0.73, "optB88-vdW": 0.65, "RPBE": 0.83, "range": "0.18 eV, 25% of their mean size (0.08 eV without RPBE)", "signs": "agree"}, "rates": {"about": "By transition-state theory, at kT/h over the highest in free energy of the top and the two sides, with no tunnelling, diffusion or count of equivalent paths. Where two fragments meet, a constant is per site, and is to be multiplied by both coverages. The adsorbate's atoms vibrate harmonically on a rigid slab, with imaginary modes and those under 50 cm⁻¹ raised to that, which understates the entropy of what is loosely bound. They leave out the layer's own vibrations and the entropy of its arrangements.", "°C": [200, 300, 400], "forward": {"rev-vdW-DF2_zero_point_change_to_the_top_eV": -0.11, "rev-vdW-DF2_prefactor_over_the_top_at_300_°C_per_s": "1.2e+13", "log10_rate_constant_per_s": {"rev-vdW-DF2": [1.2, 3.4, 4.9], "r²SCAN+rVV10": [0.6, 2.8, 4.4], "optB88-vdW": [0.8, 3.0, 4.6], "RPBE": [1.0, 3.1, 4.7], "range": [0.6, 0.6, 0.5], "range_without_RPBE": [0.6, 0.6, 0.5]}}, "backward": {"rev-vdW-DF2_zero_point_change_to_the_top_eV": -0.04, "rev-vdW-DF2_prefactor_over_the_top_at_300_°C_per_s": "1.1e+13", "log10_rate_constant_per_s": {"rev-vdW-DF2": [3.7, 5.4, 6.6], "r²SCAN+rVV10": [2.8, 4.7, 6.0], "optB88-vdW": [3.7, 5.3, 6.5], "RPBE": [3.4, 5.1, 6.3], "range": [0.9, 0.7, 0.6], "range_without_RPBE": [0.9, 0.7, 0.6]}}}, "in_rev-vdW-DF2": {"apart": {"CHCHC*": "C to 3 Rh; C to 1 Rh; C to 2 Rh", "CH*": "C to 3 Rh", "CHC*": "C to 3 Rh; C to 2 Rh"}, "along_the_path": {"before": {"eV_against_the_top_on_the_structures_mesh": -1.11, "parting_C2–C4_Å": 1.43, "bonded": "C to 3 Rh; C to 1 Rh; C to 2 Rh"}, "top": {"eV_against_the_top_on_the_structures_mesh": 0.0, "parting_C2–C4_Å": 2.04, "bonded": "C to 3 Rh (×2); C to 1 Rh"}, "after": {"eV_against_the_top_on_the_structures_mesh": -0.75, "parting_C2–C4_Å": 3.07, "bonded": "C to 3 Rh (×2); C to 2 Rh"}}, "at_the_top": {"bonds_to_the_slab_Å": {"C1–Rh(s)": [1.95, 2.02, 2.14], "C2–Rh(s)": [2.08], "C4–Rh(s)": [1.98, 2.0, 2.05]}, "own_bonds_Å": {"C1–C2": 1.34, "C2–H3": 1.09, "C4–H5": 1.1}, "bader_charge_e": -0.59, "bader_charges_e": {"C1": -0.28, "C2": -0.18, "H3": 0.11, "C4": -0.33, "H5": 0.09}, "work_function_eV": {"the_layer_alone": 4.45, "with_it": 4.32}, "wavenumbers_cm-1": "430i 275 303 386 401 451 494 532 573 680 850 919 1370 2974 3145", "to_the_nearest_spectators_Å": ["C4–I(l) 3.47", "C1–I(l) 3.57", "C4–I(l) 4.15"], "structure_Å": "C1 0.00 0.00 1.32; C2 -1.00 -0.50 2.06; H3 -1.54 -0.29 2.98; C4 -1.57 -2.33 1.34; H5 -1.78 -2.62 2.38; Rh(s) -1.58 -0.71 0.08; Rh(s) -0.15 1.61 0.11; Rh(s) 1.25 -0.74 0.03; Rh(s) -0.16 -3.06 0.15; Rh(s) -2.88 -3.07 0.02; I(l) 1.40 -3.91 2.23; I(l) -0.18 3.45 2.23; I(l) -5.55 -1.50 2.18"}}, "run_times": ["a search for a fragment's layers with the learned potential PET-MAD (74 atoms): 710 s on 16 vCPUs (AMD EPYC).", "anneals by molecular dynamics, and relaxations with a learned potential, and not DFT (68 atoms): 116 s on one shared H100.", "relaxations with a learned potential, and not DFT (68 atoms): 1 s on one shared H100.", "rev-vdW-DF2 relaxation of a slab in our DFT code, 4 runs (68 atoms): 39 to 51 s each on 16 vCPUs (AMD EPYC).", "rev-vdW-DF2 single point on a slab in our DFT code, with a search for lower electronic states, 3 runs (68 to 73 atoms): 21 to 259 s each on 16 vCPUs (AMD EPYC).", "a search for a fragment's poses with the learned potential PET-MAD (69 atoms): 176 s on 16 vCPUs (AMD EPYC).", "a search for a step's saddles with the learned potential PET-MAD, 2 runs (69 to 73 atoms): 501 to 786 s each on 16 vCPUs (AMD EPYC, Intel Xeon).", "a search for a fragment's poses among spectators with the learned potential PET-MAD (73 atoms): 325 s on 16 vCPUs (Intel Xeon).", "rev-vdW-DF2 search for a saddle and its ends in our DFT code, with the learned potential PET-MAD choosing the steps (73 atoms): 1,018 s on 16 vCPUs (Intel Xeon).", "r²SCAN+rVV10 single point on a slab in our DFT code, with a search for lower electronic states, 2 runs (68 to 73 atoms): 128 to 169 s each on 16 vCPUs (AMD EPYC).", "optB88-vdW single point on a slab in our DFT code, with a search for lower electronic states, 2 runs (68 to 73 atoms): 70 to 90 s each on 16 vCPUs (AMD EPYC, Intel Xeon).", "RPBE single point on a slab in our DFT code, with a search for lower electronic states, 2 runs (68 to 73 atoms): 33 to 79 s each on 16 vCPUs (AMD EPYC, Intel Xeon).", "rev-vdW-DF2 force constants of an adsorbate by finite differences in our DFT code (73 atoms): 1,328 s on 16 vCPUs (Intel Xeon)."]}